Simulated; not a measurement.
{"formula": "Ca3Ga2P4", "space_group": "C2/c", "property": "infrared spectrum", "method": {"name": "r²SCAN, from the harmonic vibrations at Γ and the Born charges", "program": "dft", "known_error": "In our tests of r²SCAN on 200 measured infrared and Raman lines of 41 crystals, half of the frequencies were within 1.6% and nine in ten within 7%, soft ones worst, but no intensity was compared with a measurement."}, "notes": ["By symmetry, the optical modes are 13Ag + 14Bg, seen in Raman spectra alone; and 12Au + 12Bu, seen in infrared spectra alone.", "Only a few kinds of bond are examined in naming a mode's motion, so it may also stretch others.", "The lines are at their harmonic, transverse frequencies. Stability away from Γ wasn't calculated. Intensities are areas, averaged over directions and for a mole of the formula as it's written. A relative one has the largest as 100, and is null where symmetry forbids the line. Brackets give the direction of the field that is absorbed. Only the main shares of the kinetic energy are given.", "The remaining notes are on the crystal's structure and ground state.", "The gap in r²SCAN is typically 20 to 30% too narrow, by our tests."], "structure": {"cell": {"a": 12.619, "b": 9.851, "c": 6.454, "beta": 91.02}, "sites": [["Ca", "4e", 0, 0.1004, 0.25], ["Ca", "8f", 0.1215, 0.3728, 0.9759], ["Ga", "8f", 0.2026, 0.1213, 0.5918], ["P", "8f", 0.1141, 0.3279, 0.4785], ["P", "8f", 0.1539, 0.088, 0.9382]], "relaxed_in": "r²SCAN", "starting_structure": "a calculated one from the Materials Project"}, "values": {"infrared_active_lines": 24, "strongest_line_cm-1": 271, "its_intensity_km_per_mol": 1308, "total_intensity_km_per_mol": 5280, "highest_polar_longitudinal_frequency_cm-1": 387, "lines": [{"frequency_cm-1": 77, "symmetry": "Ag", "relative_intensity": null, "raman_active": true, "kinetic_energy": "Ca 97%"}, {"frequency_cm-1": 87, "symmetry": "Bu (⊥ b)", "relative_intensity": 24, "raman_active": false, "kinetic_energy": "Ca 79%"}, {"frequency_cm-1": 95, "symmetry": "Bg", "relative_intensity": null, "raman_active": true, "kinetic_energy": "Ca 71%, Ga 19%"}, {"frequency_cm-1": 95, "symmetry": "Ag", "relative_intensity": null, "raman_active": true, "kinetic_energy": "Ga 61%, P 27%"}, {"frequency_cm-1": 98, "symmetry": "Au (∥ b)", "relative_intensity": 0, "raman_active": false, "kinetic_energy": "Ca 55%, Ga 28%, P 18%"}, {"frequency_cm-1": 102, "symmetry": "Bu (⊥ b)", "relative_intensity": 0, "raman_active": false, "kinetic_energy": "Ga 54%, P 24%, Ca 22%"}, {"frequency_cm-1": 117, "symmetry": "Ag", "relative_intensity": null, "raman_active": true, "kinetic_energy": "Ga 71%, P 18%"}, {"frequency_cm-1": 117, "symmetry": "Au (∥ b)", "relative_intensity": 0, "raman_active": false, "kinetic_energy": "Ca 46%, Ga 41%"}, {"frequency_cm-1": 119, "symmetry": "Bg", "relative_intensity": null, "raman_active": true, "kinetic_energy": "Ga 40%, Ca 38%, P 22%"}, {"frequency_cm-1": 129, "symmetry": "Bg", "relative_intensity": null, "raman_active": true, "kinetic_energy": "Ga 56%, P 24%, Ca 20%"}, {"frequency_cm-1": 130, "symmetry": "Au (∥ b)", "relative_intensity": 0, "raman_active": false, "kinetic_energy": "Ca 55%, Ga 25%, P 19%"}, {"frequency_cm-1": 132, "symmetry": "Au (∥ b)", "relative_intensity": 0, "raman_active": false, "kinetic_energy": "Ca 44%, P 31%, Ga 24%"}, {"frequency_cm-1": 139, "symmetry": "Ag", "relative_intensity": null, "raman_active": true, "kinetic_energy": "P 42%, Ca 34%, Ga 24%"}, {"frequency_cm-1": 141, "symmetry": "Bg", "relative_intensity": null, "raman_active": true, "kinetic_energy": "Ca 55%, P 34%"}, {"frequency_cm-1": 150, "symmetry": "Bu (⊥ b)", "relative_intensity": 1, "raman_active": false, "kinetic_energy": "Ca 82%, Ga 17%"}, {"frequency_cm-1": 151, "symmetry": "Ag", "relative_intensity": null, "raman_active": true, "kinetic_energy": "Ga 45%, Ca 33%, P 21%"}, {"frequency_cm-1": 153, "symmetry": "Bg", "relative_intensity": null, "raman_active": true, "kinetic_energy": "P 61%, Ga 23%, Ca 16%"}, {"frequency_cm-1": 155, "symmetry": "Bg", "relative_intensity": null, "raman_active": true, "kinetic_energy": "Ga 49%, Ca 35%, P 16%"}, {"frequency_cm-1": 170, "symmetry": "Au (∥ b)", "relative_intensity": 3, "raman_active": false, "kinetic_energy": "Ca 46%, Ga 37%, P 17%"}, {"frequency_cm-1": 171, "symmetry": "Bu (⊥ b)", "relative_intensity": 16, "raman_active": false, "kinetic_energy": "P 77%, Ga 19%"}, {"frequency_cm-1": 173, "symmetry": "Bg", "relative_intensity": null, "raman_active": true, "kinetic_energy": "Ca 87%"}, {"frequency_cm-1": 175, "symmetry": "Bu (⊥ b)", "relative_intensity": 9, "raman_active": false, "kinetic_energy": "Ca 77%"}, {"frequency_cm-1": 175, "symmetry": "Ag", "relative_intensity": null, "raman_active": true, "kinetic_energy": "P 53%, Ca 29%, Ga 18%"}, {"frequency_cm-1": 180, "symmetry": "Bu (⊥ b)", "relative_intensity": 10, "raman_active": false, "kinetic_energy": "Ca 38%, Ga 31%, P 31%"}, {"frequency_cm-1": 185, "symmetry": "Ag", "relative_intensity": null, "raman_active": true, "kinetic_energy": "Ca 77%, P 17%"}, {"frequency_cm-1": 191, "symmetry": "Bg", "relative_intensity": null, "raman_active": true, "kinetic_energy": "Ca 47%, P 28%, Ga 25%"}, {"frequency_cm-1": 192, "symmetry": "Au (∥ b)", "relative_intensity": 0, "raman_active": false, "kinetic_energy": "P 51%, Ga 34%, Ca 16%"}, {"frequency_cm-1": 203, "symmetry": "Ag", "relative_intensity": null, "raman_active": true, "kinetic_energy": "Ca 69%, P 19%"}, {"frequency_cm-1": 218, "symmetry": "Au (∥ b)", "relative_intensity": 3, "raman_active": false, "kinetic_energy": "Ca 66%, P 21%"}, {"frequency_cm-1": 224, "symmetry": "Bu (⊥ b)", "relative_intensity": 0, "raman_active": false, "kinetic_energy": "Ca 76%, P 16%"}, {"frequency_cm-1": 229, "symmetry": "Bg", "relative_intensity": null, "raman_active": true, "kinetic_energy": "Ca 60%, P 24%, Ga 16%"}, {"frequency_cm-1": 232, "symmetry": "Au (∥ b)", "relative_intensity": 18, "raman_active": false, "kinetic_energy": "P 69%, Ca 29%"}, {"frequency_cm-1": 235, "symmetry": "Bu (⊥ b)", "relative_intensity": 66, "raman_active": false, "kinetic_energy": "P 62%, Ca 33%"}, {"frequency_cm-1": 244, "symmetry": "Ag", "relative_intensity": null, "raman_active": true, "kinetic_energy": "P 62%, Ca 27%"}, {"frequency_cm-1": 252, "symmetry": "Bg", "relative_intensity": null, "raman_active": true, "kinetic_energy": "P 50%, Ca 38%"}, {"frequency_cm-1": 271, "symmetry": "Au (∥ b)", "relative_intensity": 100, "raman_active": false, "kinetic_energy": "P 77%, Ga 17%", "motion": "stretches Ga–P"}, {"frequency_cm-1": 276, "symmetry": "Bg", "relative_intensity": null, "raman_active": true, "kinetic_energy": "P 71%, Ca 19%", "motion": "stretches Ga–P"}, {"frequency_cm-1": 278, "symmetry": "Ag", "relative_intensity": null, "raman_active": true, "kinetic_energy": "P 86%", "motion": "stretches Ga–P"}, {"frequency_cm-1": 281, "symmetry": "Bu (⊥ b)", "relative_intensity": 19, "raman_active": false, "kinetic_energy": "P 71%, Ga 28%", "motion": "stretches Ga–P"}, {"frequency_cm-1": 291, "symmetry": "Bu (⊥ b)", "relative_intensity": 43, "raman_active": false, "kinetic_energy": "P 67%, Ga 29%", "motion": "stretches Ga–P"}, {"frequency_cm-1": 294, "symmetry": "Au (∥ b)", "relative_intensity": 4, "raman_active": false, "kinetic_energy": "P 74%, Ga 22%", "motion": "stretches Ga–P"}, {"frequency_cm-1": 303, "symmetry": "Bg", "relative_intensity": null, "raman_active": true, "kinetic_energy": "P 81%, Ga 15%", "motion": "stretches Ga–P"}, {"frequency_cm-1": 316, "symmetry": "Ag", "relative_intensity": null, "raman_active": true, "kinetic_energy": "P 92%"}, {"frequency_cm-1": 321, "symmetry": "Bu (⊥ b)", "relative_intensity": 20, "raman_active": false, "kinetic_energy": "P 83%, Ca 16%"}, {"frequency_cm-1": 329, "symmetry": "Ag", "relative_intensity": null, "raman_active": true, "kinetic_energy": "P 77%, Ga 21%", "motion": "stretches Ga–P"}, {"frequency_cm-1": 334, "symmetry": "Au (∥ b)", "relative_intensity": 21, "raman_active": false, "kinetic_energy": "P 85%", "motion": "stretches Ga–P"}, {"frequency_cm-1": 335, "symmetry": "Bg", "relative_intensity": null, "raman_active": true, "kinetic_energy": "P 86%", "motion": "stretches Ga–P"}, {"frequency_cm-1": 354, "symmetry": "Bu (⊥ b)", "relative_intensity": 36, "raman_active": false, "kinetic_energy": "P 81%", "motion": "stretches Ga–P"}, {"frequency_cm-1": 358, "symmetry": "Ag", "relative_intensity": null, "raman_active": true, "kinetic_energy": "P 84%", "motion": "stretches Ga–P"}, {"frequency_cm-1": 368, "symmetry": "Au (∥ b)", "relative_intensity": 8, "raman_active": false, "kinetic_energy": "P 91%", "motion": "stretches Ga–P"}, {"frequency_cm-1": 377, "symmetry": "Bg", "relative_intensity": null, "raman_active": true, "kinetic_energy": "P 85%", "motion": "stretches Ga–P"}]}, "ground_state": {"method": "r²SCAN", "program": "dft", "energy_above_hull_meV_per_atom": 0, "magnetic_order": "none"}, "notes_on_the_results": {"notes": ["The Born charges, as means over directions and each element's atoms, are 2.46 for Ca, 2.28 for Ga and −2.98 for P. A line's dipole needn't follow from the mean Born charges, since their principal values run from 1.78 to 3.08 for Ca, from 1.68 to 2.95 for Ga and from −3.45 to −2.30 for P."]}, "run_times": {"this_property": ["r²SCAN DFPT Γ-point phonons, permittivity and Born charges with their ground state (18 atoms, 72 k-points, further k-points of its own for the field's response): 3.2 min on 16 vCPUs (AMD EPYC)."]}}